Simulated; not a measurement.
{"formula": "Pr4O4Se3", "space_group": "Amm2", "property": "phonon spectrum", "method": {"name": "harmonic phonons by finite displacements in r²SCAN", "program": "Our DFT code for the forces and phonopy 4.13 for the interpolation, with our own scripts for the force constants and sums", "known_error": "In our tests of r²SCAN on insulators without moments, the highest optical frequency at Γ, without any longitudinal shift, was typically 1.3% from the measured one (91 crystals) and the entropy at 298 K 1.2% (62), with nine in ten within about 6 and 4%, but one soft polar mode was 30% too low."}, "notes": ["The force constants are from frozen waves at 6 distinct wavevectors, on a superlattice that is at least 8 Å across.", "The LO–TO splitting is from Born charges and ε∞ found by perturbation theory in our DFT code with r²SCAN.", "The optical frequencies at Γ are without the shift of the longitudinal modes.", "On a superlattice under 10 Å across the displacements may be off by 5% or more, since it has few of the long waves on which they rest.", "The sums over the modes are given whether or not the crystal survives to each temperature, and leave out anharmonicity and thermal expansion.", "The sums also lack the part of the 4f electrons that are held in the core.", "An instability between the calculated wavevectors could be missed, as could a weak one to a uniform strain.", "The Debye temperature is that of a Debye spectrum with the same mean frequency, and can lie far from the usual one, which rests on the sound waves.", "The dispersion's lines are in the reciprocal axes of the conventional cell, and run from Γ up to the wave that doubles the primitive cell. A point with * is interpolated, which is least sure for the lowest branches, and can make a real mode imaginary. At ζ = 0 the longitudinal modes have their shift for that direction. On a superlattice under 10 Å across, a low mode with * can be off by half or more, as one was in our test of HfVGe.", "Wavevectors q are in the reciprocal axes of the conventional cell.", "Our tests of these vibrations against measurement had no crystal with a partly filled 4f shell in the core.", "The remaining notes are on the crystal's structure and ground state.", "Pr is calculated as trivalent, with its 4f electrons held in the core, so their moment and levels are left out. Its PAW file is pslibrary's, regenerated with an added f projector that was set by agreement with VASP.", "Pr's filled 4f level can really lie above the anions' bands, and narrow the gap greatly.", "The gap in r²SCAN is typically 20 to 30% too narrow, by our tests."], "values": {"has_imaginary_modes": false, "highest_frequency_cm-1": 552, "optical_frequencies_at_gamma_cm-1": [47, 73, 91, 93, 98, 100, 115, 119, 126, 129, 132, 136, 136, 148, 188, 190, 195, 212, 319, 329, 331, 346, 350, 388, 394, 431, 450, 467, 469, 498], "highest_longitudinal_frequency_at_gamma_cm-1": 519, "frequencies_at_zone_boundary_cm-1": {"q = (0, 0, 1)": [25, 53, 54, 78, 79, 80, 82, 97, 100, 112, 117, 119, 127, 133, 135, 135, 156, 185, 190, 204, 219, 324, 332, 333, 348, 361, 388, 395, 449, 465, 469, 490, 519], "q = (0, 1/2, 1/2)": [33, 83, 96, 100, 105, 110, 113, 116, 119, 121, 125, 125, 134, 144, 148, 164, 181, 199, 205, 205, 212, 302, 304, 307, 329, 359, 364, 385, 407, 455, 474, 518, 552], "q = (1/2, 0, 0)": [36, 48, 49, 49, 71, 86, 96, 97, 112, 116, 124, 125, 130, 134, 138, 147, 156, 171, 178, 195, 220, 325, 338, 340, 363, 369, 396, 412, 452, 455, 465, 484, 486], "q = (1/2, 0, 1)": [62, 67, 73, 74, 78, 80, 80, 85, 87, 117, 119, 126, 131, 133, 134, 157, 161, 169, 181, 193, 217, 325, 340, 342, 364, 396, 405, 412, 417, 427, 467, 493, 494], "q = (1/2, 1/2, 1/2)": [63, 83, 98, 99, 104, 112, 116, 117, 123, 124, 125, 132, 137, 143, 151, 160, 184, 190, 198, 205, 215, 309, 315, 333, 334, 334, 356, 359, 373, 492, 497, 505, 546]}, "dispersion_cm-1": {"(ζ, 0, 0)": {"ζ = 0": [0, 0, 0, 57, 73, 91, 93, 98, 100, 119, 126, 129, 129, 134, 136, 136, 150, 188, 190, 195, 212, 329, 331, 334, 350, 388, 394, 404, 431, 451, 467, 469, 498], "ζ = 1/4*": [18, 26, 47, 64, 65, 74, 97, 104, 105, 118, 123, 127, 131, 135, 137, 143, 149, 181, 184, 196, 216, 326, 335, 338, 357, 373, 406, 412, 424, 462, 466, 471, 496], "ζ = 1/2": [36, 48, 49, 49, 71, 86, 96, 97, 112, 116, 124, 125, 130, 134, 138, 147, 156, 171, 178, 195, 220, 325, 338, 340, 363, 369, 396, 412, 452, 455, 465, 484, 486]}, "(0, ζ, 0)": {"ζ = 0": [0, 0, 0, 47, 74, 91, 93, 98, 112, 115, 126, 129, 132, 132, 136, 136, 148, 188, 190, 195, 212, 319, 329, 346, 350, 387, 388, 431, 450, 450, 469, 493, 498], "ζ = 1/2*": [33, 89, 92, 96, 105, 110, 114, 114, 118, 121, 125, 127, 136, 144, 148, 164, 181, 198, 205, 205, 212, 303, 304, 307, 328, 360, 363, 385, 407, 455, 473, 518, 552], "ζ = 1": [25, 53, 54, 78, 79, 80, 82, 97, 100, 112, 117, 119, 127, 133, 135, 135, 156, 185, 190, 204, 219, 324, 332, 333, 348, 361, 388, 395, 449, 465, 469, 490, 519]}, "(0, 0, ζ)": {"ζ = 0": [0, 0, 0, 47, 73, 91, 93, 98, 100, 115, 119, 129, 130, 132, 136, 148, 165, 188, 190, 195, 214, 319, 330, 331, 346, 352, 388, 394, 450, 467, 469, 498, 519], "ζ = 1/2*": [17, 33, 51, 55, 76, 85, 87, 93, 99, 115, 116, 129, 131, 132, 135, 148, 153, 186, 190, 200, 216, 322, 331, 332, 347, 356, 388, 394, 450, 467, 468, 494, 519], "ζ = 1": [25, 53, 54, 78, 79, 80, 82, 97, 100, 112, 117, 119, 127, 133, 135, 135, 156, 185, 190, 204, 219, 324, 332, 333, 348, 361, 388, 395, 449, 465, 469, 490, 519]}}, "density_of_states": {"bin_width_cm-1": 40, "percent_of_modes": [1, 9, 17, 21, 10, 4, 0, 4, 10, 6, 4, 5, 6, 2]}, "mean_frequency_cm-1": 227, "mean_frequency_by_element_cm-1": {"Pr": 138, "O": 392, "Se": 127}, "debye_temperature_of_the_mean_frequency_K": 436, "widest_gap_cm-1": 79, "branch_groups": [{"branches": 21, "range_cm-1": [0, 220], "kinetic_energy_percent": {"Pr": 55, "Se": 43}}, {"branches": 12, "range_cm-1": [299, 552], "kinetic_energy_percent": {"O": 97}}], "zero_point_energy_meV_per_atom": 42.3, "vibrational_free_energy_meV_per_atom": {"50 K": 42, "100 K": 38, "200 K": 22, "298 K": -4, "600 K": -125, "1000 K": -343}, "vibrational_entropy_J_per_K_mol_atoms": {"50 K": 3.2, "100 K": 9.9, "200 K": 21.3, "298 K": 29.6, "600 K": 45.9, "1000 K": 58.3}, "isochoric_heat_capacity_J_per_K_mol_atoms": {"50 K": 6.4, "100 K": 13.0, "200 K": 19.5, "298 K": 22.0, "600 K": 24.1, "1000 K": 24.6}, "isochoric_specific_heat_at_298_K_J_per_g_K": 0.28, "mean_on_site_force_constant_N_per_m": {"Pr": 195, "O": 152, "Se": 85}, "rms_displacement_along_one_axis_at_298_K_Å": {"Pr": 0.076, "O": 0.084, "Se": 0.103}, "rms_displacement_along_one_axis_at_0_K_Å": {"Pr": 0.033, "O": 0.055, "Se": 0.045}, "rms_displacement_by_axis_at_298_K_Å": {"Pr": {"a": 0.078, "b": 0.069, "c": 0.08}, "O": {"a": 0.081, "b": 0.074, "c": 0.094}, "Se": {"a": 0.122, "b": 0.093, "c": 0.091}}}, "structure": {"cell": {"a": 8.551, "b": 4.058, "c": 13.087}, "sites": [["Pr", "2a", 0, 0, 0], ["Pr", "2b", 0.5, 0, 0.0171], ["Pr", "4c", 0.2366, 0, 0.6838], ["O", "2a", 0, 0, 0.5878], ["O", "2b", 0.5, 0, 0.6154], ["O", "4c", 0.2438, 0, 0.0878], ["Se", "2a", 0, 0, 0.3116], ["Se", "4c", 0.3549, 0, 0.3556]], "relaxed_in": "r²SCAN", "starting_structure": "a measured one from the Crystallography Open Database"}, "ground_state": {"method": "r²SCAN", "program": "our DFT code", "energy_above_hull_meV_per_atom": 0, "magnetic_order_without_4f_moments": "none"}, "notes_on_the_results": {"notes": ["The zone's boundary is listed only where a wave doubles the cell. The softest mode there has 63% of its kinetic energy on Pr and 30% on Se, and moves the atoms mostly along a. Pr moves furthest."]}, "run_times": {"this_property": ["Our DFT code, r²SCAN single point, 23 runs (11 atoms, 128 k-points): 31 to 42 s each on 4 vCPUs (AMD EPYC), summing to 14 min.", "Our DFT code, r²SCAN single point, 71 runs (22 atoms, 64 k-points): 17 to 30 s each on 16 vCPUs (AMD EPYC), summing to 28 min.", "Our DFT code, r²SCAN DFPT permittivity and Born charges with their ground state (11 atoms, 80 k-points, 2,080-point k-mesh for the field's response in a reduced basis, 7,056-point k-mesh for the sum of the electric susceptibility): 8.3 min on 16 vCPUs (AMD EPYC).", "phonopy, phonon spectrum and thermal properties from given force constants (11 atoms): 3 s on 4 vCPUs (AMD EPYC).", "phonopy, phonon density of states from given force constants (11 atoms): 2 s on 4 vCPUs (AMD EPYC).", "phonopy, phonon dispersion from given force constants (11 atoms): 2 s on 4 vCPUs (AMD EPYC).", "Together these used 11 vCPU-hours."]}}